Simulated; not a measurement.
{"series": "Films of CuAuSn (space group I4/mmm) with diffuse faces", "what_changes": "the face and the current's direction", "about": "These values are gathered from the members' own records, and the series may have further members that aren't given here. A pair of members is compared in the methods that have both. The methods disagree on it if two put it in opposite orders, each by more than any stated margin, and it's otherwise too close to tell if one is within that margin. Signs are counted likewise. A percentage is null where the mean size is within the margin. Agreement between methods doesn't show that they're right.", "quantities": [{"quantity": "the resistivity at 10 nm and 295 K, in µΩ cm", "methods_and_checks": ["Plane-wave PAW DFT, on perfect crystals, each at its functional's own 0 K lattice. Each film or square line is a flawless single crystal at 295 K, with the bulk's bands, and with walls that are assumed to scatter every electron diffusely. Grain boundaries, liners, surface states and confinement are left out, so the narrowest widths only show that model's limit. It's solved in the relaxation-time approximation, in which each state takes the transport time of the nearest patch of the Fermi surface in the bulk's full Boltzmann solution for scattering by phonons. A mean is over 192 evenly spread orientations, as for long grains in series. This model passed its lab check on elemental metals' films. With diffuse faces the main method differed from 16 measured rises in resistivity of thin single-crystal films, of 6 elemental metals and nearly all from one laboratory, by 39% on average (12 too low), where our limit for passing is 50%, and gave about half of the one magnet's. It differed from 12 less certain values by a factor of 1.5 on average. An earlier study of this model missed a stricter limit on more films. Lines are unchecked. No compound has a firm check. The indices count a conventional cell whose a, b and c are 4.12, 4.12 and 12.79 Å."], "members": [{"member": "(001), with the current along [100]", "r²SCAN": 12.1, "PBEsol": 11.5, "RPBE": 15.5, "r²SCAN with spin–orbit coupling": 12.8}, {"member": "(001), with the current at right angles to [100]", "r²SCAN": 12.1, "PBEsol": 11.5, "RPBE": 15.5, "r²SCAN with spin–orbit coupling": 12.8}, {"member": "(100), with the current along [010]", "r²SCAN": 15.4, "PBEsol": 14.8, "RPBE": 18.3, "r²SCAN with spin–orbit coupling": 16.2}, {"member": "(100), with the current at right angles to [010]", "r²SCAN": 21.2, "PBEsol": 20.5, "RPBE": 22.5, "r²SCAN with spin–orbit coupling": 24.4}, {"member": "(110), with the current along [1-10]", "r²SCAN": 13.2, "PBEsol": 12.6, "RPBE": 16.7, "r²SCAN with spin–orbit coupling": 14.2}, {"member": "(110), with the current at right angles to [1-10]", "r²SCAN": 21.4, "PBEsol": 20.7, "RPBE": 22.6, "r²SCAN with spin–orbit coupling": 24.7}, {"member": "(101), with the current along [010]", "r²SCAN": 15.2, "PBEsol": 14.6, "RPBE": 18.0, "r²SCAN with spin–orbit coupling": 16.0}, {"member": "(101), with the current at right angles to [010]", "r²SCAN": 23.3, "PBEsol": 22.9, "RPBE": 24.2, "r²SCAN with spin–orbit coupling": 26.4}, {"member": "(111), with the current along [1-10]", "r²SCAN": 13.1, "PBEsol": 12.6, "RPBE": 16.6, "r²SCAN with spin–orbit coupling": 14.1}, {"member": "(111), with the current at right angles to [1-10]", "r²SCAN": 22.6, "PBEsol": 22.2, "RPBE": 23.6, "r²SCAN with spin–orbit coupling": 25.8}], "agreement": {"margin": 0.2, "all methods": {"on_each_member's_sign": {"agree": 10, "disagree": 0}, "on_each_pair's_order": {"agree": 41, "disagree": 0, "too_close_to_tell": 4}}, "PBEsol against r²SCAN": {"on_each_member's_sign": {"agree": 10, "disagree": 0}, "on_each_pair's_order": {"agree": 41, "disagree": 0, "too_close_to_tell": 4}, "mean_difference": -0.57, "mean_absolute_difference_as_percent_of_the_mean_size": 3.4, "mean_absolute_difference_in_changes_between_members_as_percent_of_their_mean_size": 2.2}, "RPBE against r²SCAN": {"on_each_member's_sign": {"agree": 10, "disagree": 0}, "on_each_pair's_order": {"agree": 41, "disagree": 0, "too_close_to_tell": 4}, "mean_difference": 2.39, "mean_absolute_difference_as_percent_of_the_mean_size": 14.1, "mean_absolute_difference_in_changes_between_members_as_percent_of_their_mean_size": 24.3}, "r²SCAN with spin–orbit coupling against r²SCAN": {"on_each_member's_sign": {"agree": 10, "disagree": 0}, "on_each_pair's_order": {"agree": 41, "disagree": 0, "too_close_to_tell": 4}, "mean_difference": 1.78, "mean_absolute_difference_as_percent_of_the_mean_size": 10.5, "mean_absolute_difference_in_changes_between_members_as_percent_of_their_mean_size": 24.9}}}]}